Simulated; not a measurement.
{"formula": "PdAu2Bi4", "space_group": "R-3m", "property": "electric field gradients and quadrupole couplings", "method": {"name": "r²SCAN+rVV10", "program": "dft", "known_error": "In our tests on 74 crystals, 83 quadrupole couplings of various elements lay typically 10% from the measured ones, and within 25% four times in five, though small ones can be far off."}, "notes": ["Spin–orbit coupling is left out, which can move the gradients at and beside Au and Bi. In our tests it moved some heavy elements' by next to nothing, and Bi's in Bi₂Se₃ by over half."], "caution": "Some of these results are doubtful; see the notes after them.", "structure": {"cell": {"a": 4.615, "c": 29.21}, "sites": [["Pd", "3a", 0, 0, 0], ["Au", "6c", 0, 0, 0.0945], ["Bi", "6c", 0, 0, 0.2019], ["Bi", "6c", 0, 0, 0.3748]], "relaxed_in": "r²SCAN+rVV10", "starting_structure": "a calculated one from the Alexandria database"}, "values": {"sites": null}, "ground_state": {"method": "r²SCAN+rVV10", "program": "dft", "energy_above_hull_meV_per_atom": 51, "magnetic_order": "none"}, "notes_on_the_results": {"notes": ["The gradients are for atoms at rest. Vzz is the tensor's principal value of largest size, in 10²¹ V/m², and η its asymmetry. C_Q is the size of eQVzz/h, for ²⁰⁹Bi, which has spin 9/2 and Q = −422 mb (arXiv:2503.19488). A site's number counts its element's sites in the structure's order. None is given as a value, since a gradient at Bi didn't settle.", "At Bi1, Vzz = +19.5 along c (towards a neighbouring Au) and η = 0, so ²⁰⁹Bi has C_Q = 199 MHz and its highest NQR line at 33.2 MHz.", "The gradient at Bi2 didn't settle, since its Vzz of about +0.06 changes by 0.17 on a coarser mesh of k-points.", "By Löwdin's projections, Bi1's p orbital along the axis of Vzz holds 1.01 electrons, and the two across it 1.09 each on average. These counts move charge from anions to cations, so they compare only between sites with like neighbours, and to about 0.03 electron. In our tests an imbalance of under 0.2 electron followed the gradient poorly.", "Vzz at other sites: Pd −5.99, Au −4.10.", "At another element's site that isn't called unsure, a coarser mesh of k-points may change the gradient by up to a quarter, or by 0.04 × 10²¹ V/m² where it is small.", "The remaining notes are on the crystal's structure and ground state.", "Another structure of this formula, one from Alexandria in space group C2/m, lies 37 meV per atom below the crystal."]}, "run_times": {"this_property": ["r²SCAN+rVV10 single point with electric field gradients, 2 runs (7 atoms, 800 eV cutoff): 35 s (1,323 k-points) and 91 s (2,700 k-points) on 16 vCPUs (Intel Xeon).", "r²SCAN+rVV10 single point (7 atoms, 578 k-points): 17 s on 4 vCPUs (AMD EPYC).", "Together these used 35 vCPU-minutes."]}}